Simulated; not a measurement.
{"formula": "TbSF", "space_group": "P4/nmm", "property": "point defect", "of": {"defect": "interstitial H"}, "method": {"name": "HSE06 supercell at one k-point, with the atoms held where r²SCAN left them after a search in PBEsol, and corrected for its size", "program": "VASP 6.6.1, with our DFT code for the band gap and the permittivities, and pydefect 0.10.1 for the correction", "known_error": "Hydrogen's levels were 0.09 eV from measured ones on average in eight semiconductors."}, "notes": ["Charges from +1 to −1 were calculated, in a supercell of 48 atoms whose images lie 10.2 Å apart. There, at one mean-value k-point, away from Γ, VASP relaxed eleven defect structures with PBEsol, and then, with r²SCAN, the best at each charge that the defect held. A relaxation stops, often at its first step in the second functional, once it is predicted to gain under 4 meV more in the first or 8 meV in the second, and that gain is counted. One that runs out of steps may have up to 50 meV left. The size correction (after Kumagai and Oba) uses a static permittivity of 13.9 to 15.7 by axis.", "Only its likeliest places were calculated, so a lower one may have been missed. Only the nearest neighbours are listed, so longer bonds may be left out.", "A shallow level's depth isn't the hybrid's own, since the model takes its mass and permittivity from the study in r²SCAN.", "The remaining notes are on the crystal's structure and ground state.", "Tb is calculated as trivalent, with its 4f electrons held in the core, so their moment and levels are left out. Its PAW file is pslibrary's, regenerated with an added f projector that was set by agreement with VASP.", "Tb's filled 4f level can really lie above the anions' bands, and narrow the gap greatly.", "The gap in r²SCAN is typically 20 to 30% too narrow, by our tests."], "caution": "Some of these results are doubtful; see the notes after them.", "structure": {"origin_choice": 2, "cell": {"a": 3.791, "c": 6.813}, "sites": [["Tb", "2c", 0.25, 0.25, 0.2265], ["S", "2c", 0.25, 0.25, 0.6459], ["F", "2a", 0.75, 0.25, 0]], "relaxed_in": "r²SCAN", "starting_structure": "a measured one from the Crystallography Open Database"}, "values": {"host_band_gap_eV": 2.17, "stable_charges": [1, 0], "transition_levels": [{"charges": "+1/0", "above_valence_band_eV": 2.15, "below_conduction_band_eV": 0.02, "kind": "shallow donor"}]}, "ground_state": {"method": "r²SCAN", "program": "our DFT code", "energy_above_hull_meV_per_atom": 0, "magnetic_order_without_4f_moments": "none"}, "notes_on_the_results": {"notes": ["VASP then ran HSE06 on three of the defect's structures and on the perfect cell, with the atoms held. Those are the states that were stable in r²SCAN or might become so, and the hybrid hasn't tested any other charge. The valence-band top is the perfect cell's highest level, moved by r²SCAN's step from its k-point to the true top, and the gap of 2.2 eV is HSE06's by our DFT code. The 4f electrons of Tb are held in the core, so any band edge, level or trapping that they would bring is left out.", "As the Fermi level rises through the gap, the defect's charge goes from +1 to 0. (+1/0) is shallow: no deeper state of its electron was found, and a hydrogen-like model with a calculated band mass of 0.39 free-electron masses binds it by roughly 0.023 eV. No negative state was found to be stable in the gap (though the crossing (+1/−1) lies only 0.23 eV inside the conduction band).", "Counting from the valence-band top, the study from r²SCAN's energies, in the same gap, has (+1/0) shallow, about 0.023 eV from the conduction-band bottom by a hydrogen-like model.", "At a charge of +1, it has 2 S at 1.58 to 1.64 Å.", "In HSE06 some of the charge is in a band at a charge of 0, so that state is left out.", "These further numbers aren't settled. A state at a charge of 0 isn't counted, since some of the charge is in a band. If it is counted, then by HSE06's own states, at +1, 0 and −1, (+1/0) lies 0.56 eV inside the conduction band. The energy of so spread an electron depends on the cell. At its one k-point, the perfect crystal's lowest empty level lies 0.89 eV above the conduction-band bottom, and the electron gains up to 0.17 eV by exchange with itself."]}, "run_times": {"this_property": ["Our DFT code, r²SCAN single point (6 atoms, 100 k-points): 4 s on 4 vCPUs (AMD EPYC).", "Our DFT code, HSE06 single point (6 atoms, 108 k-points): 9 s on 16 vCPUs (AMD EPYC).", "Our DFT code, r²SCAN single point with band energies (6 atoms, 216 k-points, bands at 4 k-points): 4 s on 4 vCPUs (AMD EPYC).", "Our DFT code, r²SCAN DFPT Γ-point phonons, permittivity and Born charges with their ground state (6 atoms, 150 k-points, 600-point k-mesh for the field's response in a reduced basis, 1,568-point k-mesh for the sum of the electric susceptibility): 98 s on 4 vCPUs (AMD EPYC).", "pydefect, finite-size charge corrections, 13 runs: 2 to 3 s each on 4 vCPUs, summing to 30 s.", "Its runs, timed or not, include those on the perfect crystal, and the semilocal search for the defect's structures."]}}